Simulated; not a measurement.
{"formula": "CaIrSb2", "space_group": "P4/nmm", "property": "orbital make-up of the electronic states", "method": {"name": "r²SCAN, with Löwdin's projections of the states", "program": "our DFT code", "known_error": "In our tests on 61 crystals, our DFT code and VASP agreed within 0.05 eV on a centre and 1 point on a share nine times in ten, but another choice of orbitals often changes a share by 10 to 60% of itself, and typically moves a centre by 0.1 eV, or by 0.3 for an early metal's d and 0.7 for a metal's p."}, "notes": ["Our DFT code projects the states on free atoms' orbitals, made orthogonal by Löwdin's method, and our own script averages over energy, so counts and shares are approximate.", "A shell's centre is the mean energy of the middle 80% of its filled states, over all its element's atoms, and its marks are the means around their 10% and 90% points. Its count includes its share of the bonds, so a formally empty shell has one too.", "Energies are from the Fermi level, and states are counted down to −12 eV, or −17 for Sb 5s and Sb 5p. A shell may have gaps between its marks, so its centre is a mean and needn't be a level. Weight in a distant band can pull a mark far out, and the centre too.", "Densities of states are of both spins, and are converged to about 5%, except beside narrow peaks and in dips. Those at the Fermi level are averaged over about 0.1 eV, so beside a steep edge they take in its tail.", "The rest of the states lies in shells that aren't named, such as most elements' outer s, or in no orbital, as between the atoms. Most metals' empty p shells aren't projected on, so their neighbours' counts and shares take in part of that weight.", "The empty d shell of Ca is projected on for the shares, and not for the counts.", "The d shell of Ca is wide enough to take in part of the neighbours' states, so its weight at the Fermi level can be too high.", "These states are calculated without spin–orbit coupling, which would split Ir 5d and Sb 5p."], "structure": {"origin_choice": 2, "cell": {"a": 4.315, "c": 10.175}, "sites": [["Ca", "2c", 0.25, 0.25, 0.2543], ["Ir", "2a", 0.75, 0.25, 0], ["Sb", "2b", 0.75, 0.25, 0.5], ["Sb", "2c", 0.25, 0.25, 0.8497]], "relaxed_in": "r²SCAN", "starting_structure": "a calculated one from the Alexandria database"}, "values": {"filled_shells": {"Ir 5d": {"electrons_per_atom": 8.2, "centre_eV": -3.23, "lower_mark_eV": -5.4, "upper_mark_eV": -1.6}, "Sb 5s": {"electrons_per_atom": 1.7, "centre_eV": -9.69, "lower_mark_eV": -11.5, "upper_mark_eV": -4.0}, "Sb 5p": {"electrons_per_atom": 3.7, "centre_eV": -3.4, "lower_mark_eV": -6.5, "upper_mark_eV": -0.9}}, "states_at_the_fermi_level_per_eV_per_atom": 0.38, "mean_states_per_eV_per_atom_in_ranges_from_the_fermi_level": {"−1.5 to 0 eV": 0.41, "−0.3 to 0 eV": 0.39, "0 to 0.3 eV": 0.41, "0 to 1.5 eV": 0.54}, "shares_at_the_fermi_level_percent": {"Sb 5p": 46, "Ir 5d": 23, "Ca 3d": 19, "Sb 5s": 3, "the rest": 9}, "states_at_the_fermi_level_per_eV_per_atom_of_its_element": {"Ca 3d": 0.29, "Ir 5d": 0.35, "Sb 5s": 0.024, "Sb 5p": 0.35}}, "ground_state": {"method": "r²SCAN", "program": "our DFT code", "energy_above_hull_meV_per_atom": 112, "magnetic_order": "none"}, "notes_on_the_results": {"notes": ["Within 1.5 eV of the Fermi level the density of states, per eV and atom and averaged over about 0.1 eV, is highest (0.74) at the lower end of that range. Within 1.5 eV of the Fermi level it is lowest (0.29) at the upper end of that range."]}, "run_times": {"this_property": ["Our DFT code, r²SCAN single point with density of states, 2 runs (8 atoms, 256 k-points, 1,575-point k-mesh for the density of states): 10 to 17 s each on 16 vCPUs.", "Of these, the runs added for the analysis of the shells (methods run: r²SCAN) used 2.7 vCPU-minutes.", "Of these, the runs added for the analysis of the Fermi level (methods run: r²SCAN) used 4.5 vCPU-minutes.", "A calculation may also rest on runs that weren't added for it."]}}